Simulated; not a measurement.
{"formula": "Pd2Zn3Si", "space_group": "Fd-3m", "property": "relaxed structure and formation energy", "method": {"name": "r²SCAN", "program": "dft", "known_error": "On alloys and other crystals with few anions or none in our tests, it missed measured formation enthalpies by 0.05 eV per atom and volumes by 1.5% on average. Its competing phases and elements may have used any of our builds. Put on one zero, their energies agreed within 0.13 meV per atom in nine of ten, but about one magnetic run in fifty ended in another state."}, "notes": ["A learned potential took the relaxation's first steps, and DFT finished it. No distortion of lower symmetry was looked for, except any that an order of spins or orbitals brings, so the crystal may be unstable against one.", "The hull is built from a list of measured and predicted phases of these elements, in the same method. Most of those were relaxed by a learned potential and then loosely by DFT, which in a few left the potential's cell as it was.", "In our tests the cohesive energies of 22 transition metals missed by 0.4 eV per atom on average, and a compound carries its elements' errors in proportion.", "The states at the Fermi level are averaged over about 0.1 eV.", "The formation energy is relative to fcc Pd (ferromagnetic in r²SCAN, unlike the real metal; the moments lower that metal by about 10 meV per Pd atom), hcp Zn and diamond Si.", "Our list of phases has no other structure of this formula, so none was compared."], "values": {"formation_energy_eV_per_atom": -0.362, "energy_above_hull_meV_per_atom": 61, "cohesive_energy_eV_per_atom": 3.24, "band_gap_eV": 0.0, "states_at_fermi_level_per_eV_per_atom": 0.28, "unenhanced_sommerfeld_coefficient_mJ_per_K2_per_mol_of_atoms": 0.65, "density_g_per_cm3": 8.27, "volume_Å3_per_atom": 14.63, "magnetic_order": "none", "dimensions_of_bonding": 3, "is_polar": false, "nearest_neighbours_Å": {"Pd–Si": 2.48, "Pd–Zn": 2.53}, "neighbours": {"Pd": "3 Si at 2.48 Å, 6 Zn (3 at 2.53 and 3 at 2.89 Å) and 3 Pd at 2.89 Å [icosahedron]", "Zn": "4 Pd (2 at 2.53 and 2 at 2.89 Å, the nearest two 167° apart), 2 Si at 2.90 Å and 8 Zn (4 at 2.93 and 4 at 2.98 Å)", "Si": "6 Pd at 2.48 Å and 6 Zn at 2.90 Å [distorted icosahedron]"}, "shortest_distances_of_other_pairs_Å": {"Si–Si": 3.96}, "lowest_mixture_of_other_formulas": [{"formula": "PdZn", "space_group": "P4/mmm", "share_of_atoms": 0.5, "formation_energy_eV_per_atom": -0.596, "structure_is_from": "the Materials Project"}, {"formula": "PdZn3", "space_group": "I4/mmm", "share_of_atoms": 0.333, "formation_energy_eV_per_atom": -0.376, "structure_is_from": "the Materials Project"}, {"formula": "Si", "share_of_atoms": 0.167}], "energy_above_that_mixture_meV_per_atom": 61}, "structure": {"origin_choice": 2, "cell": {"a": 11.199}, "sites": [["Pd", "32e", 0.2161, 0.2161, 0.2161], ["Zn", "48f", 0.4398, 0.125, 0.125], ["Si", "16c", 0, 0, 0]], "relaxed_in": "r²SCAN", "before_relaxation": {"source": "a guess, made by putting other elements into another crystal's structure, and relaxing or resizing it with learned potentials", "space_group": "Fd-3m", "origin_choice": 2, "cell": {"a": 11.218}, "sites": [["Pd", "32e", 0.2162, 0.2162, 0.2162], ["Zn", "48f", 0.4388, 0.125, 0.125], ["Si", "16c", 0, 0, 0]]}}, "notes_on_the_results": {"notes": ["The relaxed crystal is itself among the listed phases, one built by analogy with a form of Ni₂Zn₃Si.", "No lower state came from starting with parallel spins."]}, "run_times": {"relaxation_and_ground_state": ["The learned potential PET-MAD, first guess at the structure, which DFT may not use (24 atoms): 10 s on 4 vCPUs (AMD EPYC).", "r²SCAN single point, 4 runs (24 atoms): from 17 s (5×5×5 k-mesh, light settings) to 32 s (5×5×5 k-mesh, spin-polarised, light settings) on 4 vCPUs (Intel Xeon), summing to 1.7 min.", "r²SCAN single point (24 atoms, 7×7×7 k-mesh): 9 s on 16 vCPUs (Intel Xeon).", "r²SCAN relaxation (24 atoms, 5×5×5 k-mesh, 5 steps): 7 s on 16 vCPUs (Intel Xeon).", "r²SCAN single point with band energies (24 atoms, 5×5×5 k-mesh, bands at 47 k-points): 54 s on 16 vCPUs (Intel Xeon).", "Together these used 26 vCPU-minutes."]}}